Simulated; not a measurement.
{"formula": "Fe3Al", "space_group": "Pm-3m", "property": "surface energy and work function", "of": {"face": "(1 1 1)", "termination": "Fe3Al, with Fe3Al at 2.10 Å beneath it as cut"}, "method": {"name": "r²SCAN on a slab", "program": "dft", "known_error": "In our r²SCAN tests on four faces of Fe and Ni, work functions were 0.25 to 1.0 eV too low, and Fe's mean surface energy matched measurement; other magnets' are untested."}, "notes": ["The slab was started in the crystal's magnetic order, and no other was tried at the face.", "The surface stress is rough: in our test on one face of a metal, it went from 0.8 to 1.9 N/m with the mesh and the thickness.", "The moments are sizes, for each element's outermost atoms, however deep those lie. Each is within a sphere whose radius is about 0.4 of its atom's shortest bond, so a change in that bond at the face changes the value by that alone.", "The cut breaks 26.1 Fe–Al (2.58 Å) and 26.1 Fe–Fe (2.58 Å) bonds per nm², for the two new faces together.", "The slab is bare and stoichiometric. A learned potential (PET-OMat) chose its cut and starting positions, from which r²SCAN relaxed it. A reconstruction may have been missed, and no other thickness was tried.", "The remaining notes are on the crystal's structure and ground state.", "r²SCAN puts the magnetic metals Cr, Fe and Co too low in energy beside many of their compounds, so one that has been made can seem unstable, most of all where that element is among its competing phases.", "r²SCAN can give a metal moments that are too large, or that the real one lacks, and can choose the wrong order."], "caution": "The crystal's structure or ground state is in some doubt; see the notes after the results.", "values": {"surface_energy_J_per_m2": 2.2, "work_function_eV": 4.77, "tensile_surface_stress_averaged_over_directions_N_per_m": 1.7, "outer_atoms_move_out_from_slab_middle_A": {"Al": 0.23, "Fe": -0.07}, "moment_within_spheres_of_topmost_atoms_μB": {"Fe": 2.79}, "their_moment_within_spheres_in_the_crystal_μB": {"Fe": 2.58}}, "structure": {"cell": {"a": 3.643}, "sites": [["Fe", "3c", 0, 0.5, 0.5], ["Al", "1a", 0, 0, 0]], "relaxed_in": "r²SCAN", "starting_structure": "a calculated one from the Open Quantum Materials Database", "slab": {"atoms": 20, "thickness_A": 10.5, "surface_cell": {"a": 5.15, "b": 5.15, "gamma": 60.0}}}, "ground_state": {"method": "r²SCAN", "program": "dft", "energy_above_hull_meV_per_atom": 12, "magnetic_order": "ferromagnetic"}, "notes_on_the_results": {"notes": ["The remaining notes are on the crystal's structure and ground state.", "The crystal lies 12 meV per atom above another structure of this formula, one from our own calculations in space group R-3m."]}, "run_times": {"this_property": ["The learned potential PET-OMat, first guess at the structure, which DFT may not use (4 atoms): 12 s on 4 vCPUs (AMD EPYC).", "The learned potential PET-OMat, screening and relaxations of candidate slabs, 3 runs (at most 96 atoms): from 28 s (1 face) to 2.1 min (8 faces) on 16 vCPUs (AMD EPYC), summing to 3.0 min.", "r²SCAN relaxation in a fixed cell, 4 runs (spin-polarised, cell with vacuum): from 14 s (20 atoms, 49 k-points, 4 steps) to 44 s (32 atoms, 35 k-points, 5 steps) on 16 vCPUs (AMD EPYC), summing to 1.8 min.", "r²SCAN single point, 5 runs (spin-polarised): from 17 s (20 atoms, 121 k-points, cell with vacuum) to 73 s (32 atoms, 88 k-points, cell with vacuum) on 16 vCPUs (AMD EPYC), summing to 3.1 min.", "r²SCAN single point, 3 runs (4 atoms, spin-polarised): from 24 s (4,050 k-points) to 64 s (4,290 k-points) on 4 vCPUs (AMD EPYC), summing to 2.4 min.", "Together these used 2.3 vCPU-hours.", "These runs were for 4 cuts of its faces together."]}}